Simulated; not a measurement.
{"formula": "CaBiCrO5", "space_group": "Pbca", "property": "Bader charges", "method": {"name": "r²SCAN+U (U = 1 eV on Cr), with Bader's analysis of the density", "program": "our DFT code", "known_error": "In our tests on over 100 crystals, our DFT code's and VASP's mean charges of an element differed by 0.01 e in the median, and by about 0.3 e at most, in perchlorates, where our DFT code's match a calculation with all the electrons."}, "notes": ["Sites are numbered by element in the order of the structure's list, and are given only where an element's atoms differ by 0.05 e or more.", "A Bader charge is not an oxidation state: in a salt it's usually smaller, and in an alloy it also counts how the atoms share the space.", "Our own script averages the atoms' charges, and gives any maximum of the density on a bond between two like atoms of a non-metal or metalloid to those atoms.", "The values leave out spin–orbit coupling.", "The remaining notes are on the crystal's structure and ground state.", "r²SCAN+U can choose the wrong magnetic order, or give one to a crystal that really has none."], "caution": "The crystal's structure or ground state is in some doubt; see the notes after the results.", "values": {"mean_charges_e": {"Ca": 1.64, "Bi": 1.94, "Cr": 2.11, "O": -1.14}, "charges_of_unlike_sites_e": {"O1": -1.14, "O2": -1.06, "O3": -1.13, "O4": -1.09, "O5": -1.27}, "mean_basin_volumes_Å3": {"Ca": 11.9, "Bi": 21.2, "Cr": 7.6, "O": 15.2}}, "structure": {"cell": {"a": 5.453, "b": 15.401, "c": 11.121}, "sites": [["Ca", "8c", 0.0076, 0.0539, 0.1416], ["Bi", "8c", 0.0477, 0.734, 0.1523], ["Cr", "8c", 0.0148, 0.0966, 0.5953], ["O", "8c", 0.0462, 0.1974, 0.6657], ["O", "8c", 0.1357, 0.5295, 0.8141], ["O", "8c", 0.1612, 0.6205, 0.0299], ["O", "8c", 0.2044, 0.5693, 0.5466], ["O", "8c", 0.2391, 0.1545, 0.2675]], "relaxed_in": "r²SCAN+U (U = 1 eV on Cr)", "starting_structure": "a calculated one from the Materials Project"}, "ground_state": {"method": "r²SCAN+U", "program": "our DFT code", "energy_above_hull_meV_per_atom": 24, "magnetic_order": "ferromagnetic", "kind_of_order_is_decided_in_this_method": false}, "notes_on_the_results": {"notes": ["The remaining notes are on the crystal's structure and ground state.", "The magnetic order is undecided, since the lowest states are too close to rank with confidence.", "The gap depends on the order: in r²SCAN+U and on the same k-points, another state, with opposed spins and no net moment, has a gap that is 0.19 eV wider.", "The ground state's band edges weren't searched for again with spin–orbit coupling, so its gap with that may be too wide.", "In our tests on oxides of tetravalent or pentavalent Cr, so narrow a gap in r²SCAN with a U was typically a quarter of HSE06's. So it may be several times too narrow, though the only one that we could set against measurement was too wide."]}, "run_times": {"this_property": ["Our DFT code, r²SCAN+U single point with Bader charges (64 atoms, 48 k-points, spin-polarised): 4.0 min on 16 vCPUs (Intel Xeon)."]}}